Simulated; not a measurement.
{"formula": "Y2ZrPd5Al2", "space_group": "P4/mbm", "property": "Bader charges", "method": {"name": "r²SCAN, with Bader's analysis of the density", "program": "our DFT code", "known_error": "In our tests on over 100 crystals, our DFT code's and VASP's mean charges of an element differed by 0.01 e in the median, and by about 0.3 e at most, in perchlorates, where our DFT code's match a calculation with all the electrons."}, "notes": ["Sites are numbered by element in the order of the structure's list, and are given only where an element's atoms differ by 0.05 e or more.", "A Bader charge is not an oxidation state: in a salt it's usually smaller, and in an alloy it also counts how the atoms share the space.", "Our own script averages the atoms' charges, and gives any maximum of the density on a bond between two like atoms of a non-metal or metalloid to those atoms.", "Electrons between the atoms, as in an electride, count as an atom's unless the density has a maximum there."], "structure": {"cell": {"a": 10.098, "c": 3.602}, "sites": [["Y", "4g", 0.1758, 0.6758, 0], ["Zr", "2a", 0, 0, 0], ["Pd", "2c", 0, 0.5, 0.5], ["Pd", "8j", 0.0598, 0.2081, 0.5], ["Al", "4g", 0.3777, 0.8777, 0]], "relaxed_in": "r²SCAN", "starting_structure": "a calculated one from the Alexandria database"}, "values": {"mean_charges_e": {"Y": 1.72, "Zr": 1.72, "Pd": -1.6, "Al": 1.43}, "charges_of_unlike_sites_e": {"Pd1": -1.85, "Pd2": -1.54}, "mean_basin_volumes_Å3": {"Y": 15.4, "Zr": 14.2, "Pd": 24.3, "Al": 8.5}}, "ground_state": {"method": "r²SCAN", "program": "our DFT code", "energy_above_hull_meV_per_atom": 81, "magnetic_order": "none"}, "run_times": {"this_property": ["Our DFT code, r²SCAN single point with Bader charges (20 atoms, 252 k-points): 38 s on 16 vCPUs (Intel Xeon)."]}}